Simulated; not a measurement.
{"formula": "V5Cr4", "space_group": "I4/mmm", "property": "Bader charges", "method": {"name": "r²SCAN, with Bader's analysis of the density", "program": "our DFT code", "known_error": "In our tests on over 100 crystals, our DFT code's and VASP's mean charges of an element differed by 0.01 e in the median, and by about 0.3 e at most, in perchlorates, where our DFT code's match a calculation with all the electrons."}, "notes": ["Sites are numbered by element in the order of the structure's list, and are given only where an element's atoms differ by 0.05 e or more.", "A Bader charge is not an oxidation state: in a salt it's usually smaller, and in an alloy it also counts how the atoms share the space.", "Our own script averages the atoms' charges, and gives any maximum of the density on a bond between two like atoms of a non-metal or metalloid to those atoms.", "Electrons between the atoms, as in an electride, count as an atom's unless the density has a maximum there.", "The remaining notes are on the crystal's structure and ground state.", "r²SCAN puts the magnetic metals Cr, Fe and Co too low in energy beside many of their compounds, so one that has been made can seem unstable, most of all where that element is among its competing phases.", "r²SCAN can give a metal moments that are too large, or that the real one lacks, and can choose the wrong order."], "structure": {"cell": {"a": 8.798, "c": 2.925}, "sites": [["V", "2a", 0, 0, 0], ["V", "8i", 0.3263, 0, 0], ["Cr", "8h", 0.3321, 0.3321, 0]], "relaxed_in": "r²SCAN", "starting_structure": "a calculated one from the Alexandria database"}, "values": {"mean_charges_e": {"V": 0.32, "Cr": -0.4}, "charges_of_unlike_sites_e": {"V1": 0.47, "V2": 0.29}, "mean_basin_volumes_Å3": {"V": 11.9, "Cr": 13.4}}, "ground_state": {"method": "r²SCAN", "program": "our DFT code", "energy_above_hull_meV_per_atom": 37, "magnetic_order": "antiferromagnetic"}, "run_times": {"this_property": ["Our DFT code, r²SCAN single point with Bader charges (18 atoms, 384 k-points, spin-polarised): 55 s on 16 vCPUs (Intel Xeon)."]}}